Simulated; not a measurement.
{"formula": "ZrO2", "space_group": "P4_2/nmc", "property": "point defect", "of": {"defect": "interstitial Ta"}, "method": {"name": "HSE06 supercell at one k-point, with the atoms relaxed from where r²SCAN left them after a search in PBEsol, and corrected for its size, with r²SCAN's changes of energy in a larger supercell of 144 atoms", "program": "VASP 6.6.1, with our DFT code for the band gap and the permittivities, and pydefect 0.10.1 for the correction", "known_error": "Twelve levels of V to Ni in five semiconductors, none an oxide or halide, lay 0.2 eV too near the valence band on average and up to 0.75; those tests had no larger supercell, no relaxation in the hybrid and no 4d or 5d guest. This method failed a later check on impurities of many sorts, though it would have passed without the cases in Ge. It missed 11 of 52 measured levels, and we allowed at most a fifth. With each missed one put at a band edge, it was off by 17% of the gap on average, and a guess of mid-gap by 24%. That leaves out 54 more, which it hadn't settled or hadn't been run for. Of the 33 in hosts other than Ge it missed 2, and was off by 9%, against that guess's 24%."}, "notes": ["Charges from +5 to +1 were calculated, in a supercell of 60 atoms whose images lie 9.6 Å apart. There, at one mean-value k-point, away from Γ, VASP relaxed 13 defect structures with PBEsol, and then, with r²SCAN, the best at each charge that the defect held. A relaxation stops, often at its first step in the second functional, once it is predicted to gain under 4 meV more in the first or 8 meV in the second, and that gain is counted. One that runs out of steps may have up to 50 meV left. The size correction (after Kumagai and Oba) uses a static permittivity of 18 to 75 by axis.", "Each charge's spin was chosen at a k-point that splits degenerate levels, and in PBEsol unless another came close there, so a higher one may be the true one. Only its likeliest places were calculated, so a lower one may have been missed. Only the nearest neighbours are listed, so longer bonds may be left out.", "Spin–orbit coupling is left out, though it is strong in the 5d shell of Ta, so any level or spin that involves that shell is less sure.", "The remaining notes are on the crystal's structure and ground state.", "The gap in r²SCAN is typically 20 to 30% too narrow, by our tests."], "caution": "Some of these results are doubtful; see the notes after them.", "structure": {"origin_choice": 2, "cell": {"a": 3.601, "c": 5.228}, "sites": [["Zr", "2a", 0.75, 0.25, 0.75], ["O", "4d", 0.25, 0.25, 0.0532]], "relaxed_in": "r²SCAN", "starting_structure": "a calculated one from the Materials Project"}, "values": {"host_band_gap_eV": 5.72, "stable_charges": null, "transition_levels": [{"charges": "+5/+3", "above_valence_band_eV": 3.36, "below_conduction_band_eV": 2.36}, {"charges": "+3/+1", "above_valence_band_eV": 3.73, "below_conduction_band_eV": 1.99}, {"charges": "+1/0", "above_valence_band_eV": null, "below_conduction_band_eV": null}]}, "ground_state": {"method": "r²SCAN", "program": "our DFT code", "energy_above_hull_meV_per_atom": 27, "magnetic_order": "none"}, "notes_on_the_results": {"notes": ["VASP then relaxed the perfect cell and five of the defect's structures in HSE06, on the same lattice. The perfect cell's atoms hardly moved. The valence-band top is the perfect cell's highest level, moved by r²SCAN's step from its k-point to the true top. The gap of 5.72 eV is HSE06's by our DFT code on r²SCAN's structure, plus the 0.01 eV by which relaxing widened it at the cell's k-point.", "The study in r²SCAN has these doubts. No charge more negative than +1 was calculated. The defect may rearrange again to take more carriers, so which of those are stable isn't known. The hybrid started only from its structures, so a level beside a charge of 0 isn't settled here either.", "With r²SCAN, VASP also relaxed the states that are stable or nearly so in a larger supercell, of 144 atoms whose images lie 12.7 Å apart, and corrected them likewise. That changed their energies by −0.80 eV at +5, −0.28 eV at +4, +0.01 eV at +3, +0.06 eV at +2 and +0.07 eV at +1. HSE06 wasn't run in that cell, and its energies at those charges are given the same changes. A still larger cell might move a level by up to as much again, either way.", "As the Fermi level rises through the gap, the defect's charge seems to go from +5 to +3, then +1, then 0. (+5/+3) lies 3.36 eV above the valence-band top and 2.36 eV below the conduction-band bottom. It takes more than one electron at once, but there the charge +4 lies 0.04 eV higher, so near that a negative U isn't shown. (+3/+1) lies 3.73 eV above the valence-band top and 1.99 eV below the conduction-band bottom. It takes more than one electron at once, but there the charge +2 lies 0.05 eV higher, so near that a negative U isn't shown. (+1/0) isn't settled: at a charge of 0, its electron might trap itself in so polar a crystal, and no distortion that would trap it was calculated. It isn't known whether the defect can turn negative.", "Counting from the valence-band top, the study from r²SCAN's energies, in HSE06's gap of 5.71 eV on r²SCAN's structure, has (+5/+3) at 3.40 eV; (+3/+1) at 3.61 eV; (+1/0) not settled. Not all of that study's levels are settled.", "At a charge of +3, it has 8 O at 2.14 to 2.19 Å. At a charge of +1, it has 8 O at 2.15 to 2.27 Å. At a charge of +5, it has 8 O at 1.94 to 2.33 Å.", "The defect's own relaxation in HSE06 gained 0.03 eV at +5, 0.01 eV at +4, 0.02 eV at +3, 0.01 eV at +2 and 0.01 eV at +1.", "The following capture's numbers are only for information, and aren't settled, since one of its two states isn't counted as stable. At a charge of +3 the defect can capture a hole from the valence-band top, which frees 3.32 eV. The atoms then move, by 1.5 amu^½ Å in mass-weighted distance, and give 0.74 eV to phonons, so the emission peaks at 2.58 eV. Of that relaxation, 0.33 eV is the correction for the cell's size, mostly for the ions' polarisation beyond it. The motion and its forces are only those within the cell. By the forces that set off that motion, the phonons' mean energy is 64 meV, and so the Huang–Rhys factor is 11. That makes the band 0.51 eV wide at half its height in the cold, and 0.56 eV at 300 K. The two states' parabolas cross 2.3 eV up, which is the classical barrier to capture without light. Any error in HSE06's gap passes into these energies. This capture is at the level (+4/+3), 3.32 eV above the valence-band top and 2.40 eV below the conduction-band bottom. That isn't among the levels above, since the state at a charge of +4 misses being stable by 0.04 eV where it comes nearest. In that state, with one unpaired electron and 61% of the atoms' spin on one Ta, it has 8 O at 2.09 to 2.20 Å.", "Where Ta has a partly filled d or f shell, its levels are less sure, since its starting structures and spins come from semilocal functionals, and a hybrid too can misplace such a shell. At a charge of +5 the correction for the cell's size is 2.6 eV. It takes the charge as a point, and hasn't been tested here at so high a charge, so what rests on that state is less sure than usual.", "HSE06 often makes so wide a gap too narrow, by a few tenths of an eV or, in the widest, by over 2 eV, so levels may lie further from one edge or both than is given, and one just inside the true gap may be missed.", "This defect has no settled list of stable charges in HSE06, so the functionals aren't compared on those, or on whether it has donor or acceptor levels. Of the levels that can be compared, (+3/+1) differs most: r²SCAN and HSE06 put it 63% and 65% of the way up their gaps, and differ by 2% of the gap. Levels that aren't settled in HSE06 are left out of this comparison, and the functionals may differ more on those. These results aren't independent: the hybrid starts from r²SCAN's structures and spins and tries no other charge, and r²SCAN takes HSE06's band edges. The defect wasn't calculated in DD-RSH-CAM.", "Across a series of dopants between the atoms in this crystal, r²SCAN, HSE06 and DD-RSH-CAM mostly agree on the trend of the levels that all three give as values. Among 11 dopants, 33 pairs of those levels have the same charges and lie at least 5% of the gap apart in some functional, and all three put 28 of these pairs in the same order. That leaves out any level that one of them doesn't settle, on which they may agree less. On whether a dopant can turn positive, negative, both or neither anywhere in the gap, they agree for 10 of the 11 whose stable charges all three give.", "The remaining notes are on the crystal's structure and ground state.", "The crystal lies 27 meV per atom above another structure of this formula, a measured one (COD 2300296) in space group P2_1/c."]}, "run_times": {"this_property": ["Our DFT code, r²SCAN single point (6 atoms, 150 k-points): 6 s on 4 vCPUs (Intel Xeon).", "Our DFT code, HSE06 single point with band energies (6 atoms, 72 k-points, bands at 4 k-points): 11 s on 16 vCPUs (AMD EPYC).", "Our DFT code, r²SCAN single point with band energies (6 atoms, 256 k-points, bands at 4 k-points): 9 s on 4 vCPUs (Intel Xeon).", "Our DFT code, r²SCAN DFPT Γ-point phonons, permittivity and Born charges with their ground state (6 atoms, 150 k-points, further k-points of its own for the field's response): 19 s on 4 vCPUs (AMD EPYC).", "pydefect, finite-size charge corrections, 30 runs: 2 to 4 s each on 4 vCPUs, summing to 91 s.", "Its runs, timed or not, include those on the perfect crystal, and the semilocal search for the defect's structures."]}}